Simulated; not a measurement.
{"formula": "SrLa2Ta2N6", "space_group": "I4/mmm", "property": "electronic permittivity and Born charges", "method": {"name": "HSE06 perturbation theory, with the ions held, on the structure from r²SCAN", "program": "dft", "known_error": "In our tests of HSE06 on 19 crystals without moments, the electronic permittivity was typically 2% from the measured one, and at worst 35% too low."}, "notes": ["The structure's stability wasn't tested in HSE06.", "The values leave out spin–orbit coupling."], "caution": "Some of these results are doubtful; see the notes after them.", "values": {"electronic_permittivity": null, "refractive_index": null, "principal_refractive_indices": null, "birefringence": null, "reflectance_below_the_gap": null, "electronic_polarisability_Å3_per_formula_unit": null, "electronic_permittivity_tensor": null, "born_charges_e": null}, "structure": {"cell": {"a": 4.079, "c": 20.369}, "sites": [["Sr", "2a", 0, 0, 0], ["La", "4e", 0, 0, 0.1794], ["Ta", "4e", 0, 0, 0.3957], ["N", "4e", 0, 0, 0.3021], ["N", "8g", 0, 0.5, 0.0895]], "relaxed_in": "r²SCAN", "starting_structure": "a calculated one, made by putting other elements into a structure from the Materials Project or the Crystallography Open Database and relaxing it with the learned potential PET-OMat"}, "ground_state": {"method": "r²SCAN", "program": "dft", "energy_above_hull_meV_per_atom": 0, "magnetic_order": "none"}, "notes_on_the_results": {"notes": ["The numbers that follow are only as calculated, and are too unsure to count as results. The response to a field didn't converge with the k-points of our usual mesh, and no finer one was run.", "Electronic permittivity ε∞, with the ions held: 8.58 in the plane of a and b and 6.46 along c, with a mean of 7.87. Well below the gap and above the vibrations, the mean gives a refractive index of 2.806, and the birefringence is 0.388, with the lower index for a field along c.", "Born charges in e, as means over directions: Sr +2.84 (principal values +2.13, +2.13 and +4.26), La +3.51, Ta +6.70 (principal values +2.63, +8.73 and +8.73), N1 −2.97 (principal values −3.97, −2.47 and −2.47), N2 −4.33 (principal values −7.09, −3.77 and −2.14).", "Where the gap without exact exchange is narrow or closed, as it is here, HSE06's electronic permittivity can be far off.", "The remaining notes are on the crystal's structure and ground state.", "In r²SCAN, a gap as narrow as this crystal's is often half the real one, or less."]}, "run_times": {"this_property": ["HSE06 single point (11 atoms, 64 k-points): 12 s on 16 vCPUs (AMD EPYC).", "HSE06 DFPT permittivity and Born charges with their ground state (11 atoms, 64 k-points): 17 min on 16 vCPUs (AMD EPYC).", "Together these used 4.6 vCPU-hours."]}}